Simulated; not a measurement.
{"formula": "LiWCl6", "space_group": "P1", "property": "Bader charges", "method": {"name": "r²SCAN+U+rVV10 (U = 3 eV on W), with Bader's analysis of the density", "program": "our DFT code", "known_error": "In our tests on over 100 crystals, our DFT code's and VASP's mean charges of an element differed by 0.01 e in the median, and by about 0.3 e at most, in perchlorates, where our DFT code's match a calculation with all the electrons."}, "notes": ["Sites are numbered by element in the order of the structure's list, and are given only where an element's atoms differ by 0.05 e or more.", "A Bader charge is not an oxidation state: in a salt it's usually smaller, and in an alloy it also counts how the atoms share the space.", "Our own script averages the atoms' charges, and gives any maximum of the density on a bond between two like atoms of a non-metal or metalloid to those atoms.", "The values leave out spin–orbit coupling.", "The remaining notes are on the crystal's structure and ground state.", "The magnetic orders were compared without spin–orbit coupling, which is strong on W, and can change which is lowest.", "r²SCAN+U+rVV10 can choose the wrong magnetic order, or give one to a crystal that really has none.", "A U can give moments to a compound with one d electron that really has none, as it does the metal SrVO₃, and VO₂, whose ions really pair.", "With a U, an order of the d orbitals can distort a crystal far more than it really does."], "caution": "The crystal's structure or ground state is in some doubt; see the notes after the results.", "values": {"mean_charges_e": {"Li": 0.91, "W": 2.37, "Cl": -0.55}, "charges_of_unlike_sites_e": {"Cl1": -0.54, "Cl2": -0.65, "Cl3": -0.56, "Cl4": -0.56, "Cl5": -0.43, "Cl6": -0.55, "Cl7": -0.56, "Cl8": -0.56, "Cl9": -0.43, "Cl10": -0.54, "Cl11": -0.56, "Cl12": -0.42, "Cl13": -0.43, "Cl14": -0.56, "Cl15": -0.65, "Cl16": -0.43, "Cl17": -0.65, "Cl18": -0.57, "Cl19": -0.65, "Cl20": -0.43, "Cl21": -0.65, "Cl22": -0.56, "Cl23": -0.65, "Cl24": -0.54}, "mean_basin_volumes_Å3": {"Li": 3.5, "W": 11.7, "Cl": 28.7}}, "structure": {"cell": {"a": 9.11, "b": 9.119, "c": 9.122, "alpha": 84.92, "beta": 85.06, "gamma": 85.02}, "sites": [["Li", "1a", 0, 0, 0], ["Li", "1a", 0.001, 0.4988, 0.5034], ["Li", "1a", 0.5013, 0.4984, 0.9988], ["Li", "1a", 0.8373, 0.3335, 0.8373], ["W", "1a", 0.1697, 0.6642, 0.17], ["W", "1a", 0.1837, 0.1577, 0.6628], ["W", "1a", 0.662, 0.1584, 0.1841], ["W", "1a", 0.6627, 0.6799, 0.6627], ["Cl", "1a", 0.089, 0.4317, 0.246], ["Cl", "1a", 0.0922, 0.2417, 0.9022], ["Cl", "1a", 0.098, 0.9259, 0.7473], ["Cl", "1a", 0.0997, 0.7358, 0.4097], ["Cl", "1a", 0.2355, 0.0856, 0.4328], ["Cl", "1a", 0.2413, 0.9018, 0.0972], ["Cl", "1a", 0.2464, 0.5805, 0.9364], ["Cl", "1a", 0.251, 0.3985, 0.5888], ["Cl", "1a", 0.4048, 0.0955, 0.7546], ["Cl", "1a", 0.4064, 0.5923, 0.2429], ["Cl", "1a", 0.4299, 0.2429, 0.0992], ["Cl", "1a", 0.432, 0.7319, 0.5916], ["Cl", "1a", 0.5893, 0.9283, 0.2362], ["Cl", "1a", 0.5901, 0.7468, 0.9036], ["Cl", "1a", 0.5947, 0.4316, 0.7456], ["Cl", "1a", 0.6004, 0.2492, 0.4053], ["Cl", "1a", 0.7444, 0.0908, 0.9361], ["Cl", "1a", 0.7459, 0.5945, 0.4309], ["Cl", "1a", 0.7466, 0.3979, 0.093], ["Cl", "1a", 0.7544, 0.9009, 0.5999], ["Cl", "1a", 0.9023, 0.5882, 0.747], ["Cl", "1a", 0.9034, 0.0842, 0.2504], ["Cl", "1a", 0.9356, 0.2412, 0.5948], ["Cl", "1a", 0.9372, 0.7431, 0.0887]], "relaxed_in": "r²SCAN+U+rVV10 (U = 3 eV on W)", "starting_structure": "a measured one from the Crystallography Open Database"}, "ground_state": {"method": "r²SCAN+U+rVV10", "program": "our DFT code", "energy_above_hull_meV_per_atom": 0, "magnetic_order": "ferrimagnetic", "kind_of_order_is_decided_in_this_method": false}, "notes_on_the_results": {"notes": ["The remaining notes are on the crystal's structure and ground state.", "The crystal's structure is within 0.1 Å of space group R3.", "The crystal's relaxation began in space group R3 with 32 atoms in the primitive cell, and didn't keep that symmetry.", "Learned potentials relaxed some other structures of this formula and put them higher, and DFT didn't calculate them, so one may still be lower.", "The gap in r²SCAN+U+rVV10 may be too narrow, but a U on Mo or W can also open a gap in a crystal that is really a metal."]}, "run_times": {"this_property": ["Our DFT code, r²SCAN+U+rVV10 single point with Bader charges (32 atoms, 4×4×4 k-mesh, spin-polarised): 3.9 min on 16 vCPUs (AMD EPYC)."]}}